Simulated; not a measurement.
{"formula": "GeN2", "space_group": "Pa-3", "property": "pair of antisites", "of": {"defect": "Ge and N on each other's sites", "ends_as": "another defect, in which an exchanged atom lies far from the site that it was given", "charge": 0}, "method": {"name": "r²SCAN supercell, relaxed in a fixed cell", "program": "dft", "known_error": "It wasn't checked against measurement; in seven tests a larger cell changed it by up to 0.34 eV, and may change it by more where the two atoms aren't neighbours or leave their sites."}, "notes": ["Two nearby atoms of unlike elements, from among Ge and N, were exchanged in a supercell of 108 atoms that repeats every 10.5 Å, and all atoms were relaxed in the fixed cell.", "Only the neutral defect was calculated, though in a crystal with a gap a charged one may cost less.", "The remaining notes are on the crystal's structure and ground state.", "The gap in r²SCAN is typically 20 to 30% too narrow, by our tests."], "caution": "Some of these results are doubtful; see the notes after them.", "structure": {"cell": {"a": 4.678}, "sites": [["Ge", "4a", 0, 0, 0], ["N", "8c", 0.4103, 0.4103, 0.4103]], "relaxed_in": "r²SCAN", "starting_structure": "a calculated one from the Open Quantum Materials Database"}, "values": {"energy_to_exchange_two_nearby_atoms_eV": 8.17}, "ground_state": {"method": "r²SCAN", "program": "dft", "energy_above_hull_meV_per_atom": 325, "magnetic_order": "none"}, "notes_on_the_results": {"notes": ["The pair is Ge–N (2.01 Å), whose exchange takes 8.17 eV.", "The exchanged N ends 0.9 Å and the exchanged Ge ends 1.0 Å from the site that it was given, so the energy is that of what the swap turns into, and not of a plain pair of antisites. The distances that shorten by 0.4 Å or more, to under 3.6 Å, are 2 N–N from 2.01 to 1.43 Å, 1 Ge–N from 2.78 to 1.96 Å, 1 Ge–N from 2.78 to 2.13 Å, 1 Ge–Ge from 3.87 to 3.08 Å, 1 Ge–N from 2.90 to 2.49 Å, 1 Ge–N from 3.31 to 2.57 Å and 7 more, which may include new bonds. Besides, 1 N and 1 Ge move by 0.9 to 1.0 Å.", "The crystal's gap in r²SCAN is 2.97 eV, and the swap leaves 2.0 electrons in it, about 0.5 eV above the valence band, and 2.0 empty states in it, about 2.0 eV above the valence band.", "A learned potential (PET-OMat) gave DFT its first guess. It also pushed the atoms around this pair to look for other minima, and the lowest that it reached in that way went back in DFT. The relaxation kept any symmetry that the pair has, which may be all that stops its atoms from going back."]}, "run_times": {"this_property": ["The learned potential PET-OMat, relaxations of a supercell with an antisite pair (108 atoms, 1 defect position): 68 s on 16 vCPUs (Intel Xeon).", "r²SCAN relaxation in a fixed cell, 3 runs (108 atoms, 9 k-points): from 54 s (5 steps) to 92 s (7 steps) on 16 vCPUs (AMD EPYC), summing to 3.4 min.", "r²SCAN single point, 5 runs (108 atoms): from 42 s (9 k-points, spin-polarised) to 78 s (3×3×3 k-mesh) on 16 vCPUs (AMD EPYC), summing to 5.6 min.", "r²SCAN single point, 2 runs (12 atoms): 5 s (81 k-points) and 20 s (243 k-points) on 4 vCPUs (AMD EPYC).", "Together these used 2.7 vCPU-hours.", "Its runs, timed or not, include those on the perfect crystal."]}}